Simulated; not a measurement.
{"formula": "CsBrF4", "space_group": "Immm", "property": "dielectric response", "method": {"name": "r²SCAN perturbation theory, at 0 K", "program": "dft", "known_error": "In our tests against measurements, in r²SCAN, electronic permittivities of main-group and closed-shell compounds were typically 4% too high (65 crystals), and static ones under 20 were 4% off (85, mostly measured at room temperature)."}, "notes": ["The indices and the reflectance, at normal incidence, hold well below the gap and above the vibrations, and the polarisability is by Clausius and Mossotti's relation. A single permittivity is a mean over directions, and the single index and the reflectance follow from the mean electronic permittivity. The principal indices are listed lowest first, and the birefringence is their spread.", "Tensors have x along a and y in the plane of a and b, and a Born tensor is that of the atom at its site's listed position, with a row for each direction of the field. An element's sites are numbered in the structure's order.", "The listed frequencies are harmonic, at Γ and transverse, with each degenerate set given once. Stability away from Γ wasn't calculated.", "The remaining notes are on the crystal's structure and ground state.", "The gap of a halide in r²SCAN is typically 25 to 35% too narrow, by our tests."], "values": {"static_permittivity": 6.65, "electronic_permittivity": 2.45, "ionic_permittivity": 4.2, "refractive_index": 1.56, "principal_refractive_indices": [1.418, 1.627, 1.639], "birefringence": 0.221, "reflectance_below_the_gap": 0.048, "electronic_polarisability_Å3_per_formula_unit": 9.16, "static_permittivity_tensor": [[4.89, 0, 0], [0, 7.57, 0], [0, 0, 7.49]], "electronic_permittivity_tensor": [[2.01, 0, 0], [0, 2.65, 0], [0, 0, 2.69]], "born_charges_e": [{"site": "Cs", "mean": 1.42, "tensor": [[1.31, 0, 0], [0, 1.34, 0], [0, 0, 1.61]]}, {"site": "Br1", "mean": 3.08, "tensor": [[1.1, 0, 0], [0, 3.94, 0], [0, 0, 4.21]]}, {"site": "Br2", "mean": 3.04, "tensor": [[0.79, 0, 0], [0, 4.52, 0], [0, 0, 3.81]]}, {"site": "F1", "mean": -1.14, "tensor": [[-0.5, 0, 0], [0, -2.42, 0], [0, 0, -0.52]]}, {"site": "F2", "mean": -1.08, "tensor": [[-0.58, 0, 0], [0, -0.51, 0], [0, 0, -2.16]]}, {"site": "F3", "mean": -1.13, "tensor": [[-0.59, 0, 0], [0, -1.32, -0.95], [0, -0.91, -1.47]]}], "infrared_active_frequencies_cm-1": [56, 62, 70, 81, 85, 85, 159, 176, 196, 201, 203, 302, 320, 425, 451, 455, 482], "permittivity_that_each_adds": [0.8, 0.85, 0.19, 0.02, 0.0, 1.08, 0.02, 0.0, 0.0, 0.0, 0.0, 0.1, 0.0, 0.62, 0.48, 0.03, 0.0], "other_optical_frequencies_cm-1": [41, 51, 64, 66, 68, 84, 86, 103, 123, 191, 229, 237, 424, 425, 509, 513], "highest_polar_longitudinal_frequency_cm-1": 567}, "structure": {"cell": {"a": 5.538, "b": 6.924, "c": 12.302}, "sites": [["Cs", "4i", 0, 0, 0.2164], ["Br", "2b", 0, 0.5, 0.5], ["Br", "2d", 0.5, 0, 0.5], ["F", "4g", 0, 0.2247, 0], ["F", "4j", 0.5, 0, 0.3436], ["F", "8l", 0, 0.308, 0.3881]], "relaxed_in": "r²SCAN", "starting_structure": "a calculated one from the Materials Project"}, "ground_state": {"method": "r²SCAN", "program": "dft", "energy_above_hull_meV_per_atom": 0, "magnetic_order": "none"}, "notes_on_the_results": {"notes": ["Of the 4.20 that the ions add to the mean permittivity, 1.08 comes from the vibration at 85 cm⁻¹ (kinetic energy 51% Cs, 28% F and 21% Br), 0.85 from that at 62 cm⁻¹ (54% Cs, 24% Br and 22% F) and 0.80 from that at 56 cm⁻¹ (36% Cs, 35% F and 29% Br). The polar vibrations' mean frequency, weighted by what each adds and taken over inverse squares, is 79 cm⁻¹.", "The lowest optical vibration's kinetic energy is 60% F and 40% Cs, and the highest one's 100% F.", "The structure's symmetry forbids piezoelectricity."]}, "run_times": {"this_property": ["r²SCAN DFPT Γ-point phonons, permittivity and Born charges with their ground state (12 atoms, 48 k-points, further k-points of its own for the field's response): 31 s on 16 vCPUs (Intel Xeon)."]}}